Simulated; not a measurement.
{"reaction": "AsH2(OEt) → AsH3 + MeCHO", "what": "β-Hydride elimination from OEt in ethoxyarsine, in the gas", "ligands": {"OEt": "ethoxo"}, "about": "Each species is calculated as one uncharged molecule in vacuum, in its lowest form found, whatever its form in a real solid, liquid or vapour. Molecules are chosen to fill series, and some have never been made.", "series": ["β-Hydride elimination from OEt in MH2(OEt), in the gas", "β-Hydride elimination from X in AsH2X, in the gas"], "method": {"program": "The DFT code, in Gaussian basis sets, with all electrons and scalar relativity (X2C).", "structures": "Shapes, conformers and spins were searched with the learned potential OrbMol-v2. The lowest few of each spin were then relaxed in PBE0-D3(BJ), which also gave the harmonic vibrations. That used x2c-TZVPPall on C and H, and the energies' basis on other atoms.", "energies": "Single points on those structures, each with a search for lower electronic states, in x2c-TZVPPall (quadruple zeta from K on) with added diffuse functions, and with no counterpoise correction. Open shells are unrestricted, and so is a singlet where that lowers it. Each species has the spin that is lowest in ωB97M-V, which is the main method. ωB97M(2) is a double hybrid.", "CCSD(T)": "On restricted Hartree–Fock orbitals, in x2c-TZVPPall, plus MP2's change on going to x2c-QZVPPall with added diffuse functions. Hf to Hg instead have cc-pwCVTZ-PP and cc-pwCVQZ-PP, with core potentials. The valence is correlated, with any shells just under it, and the rest is frozen. It isn't extrapolated to a complete basis.", "thermal_terms": "An ideal gas at 1 bar, of rigid rotors with PBE0-D3(BJ)'s unscaled harmonic vibrations. The entropy of modes under about 100 cm⁻¹ is damped by Grimme's formula. Only one conformer counts, so entropies and free energies of floppy molecules are rough. All the methods share these terms, and the spin–orbit shift.", "charges_and_bond_orders": "Intrinsic charges and spin populations come from the DFT code's own form of intrinsic atomic orbitals, and bond orders are Wiberg–Mayer indices in similar orbitals.", "spin_orbit_coupling": "Only degenerate radicals' first-order lowering is counted, from their PBE0 orbitals, or for a free atom from the DFT code's built-in PBE atom."}, "check_against_measurements": "This kind of step is unchecked, as the check had no such case. On 16 measured enthalpies of reductive elimination (of H2, CH4, SiH4 or a halogen, mostly from groups 13 and 14), ωB97M-V is off by a mean of 11 kJ/mol (3.7%), and passes the marks that were set beforehand.", "check_of_the_search": "Of 139 random reactions that were searched again, with 2.5 times the effort and other random starts, 0 of 263 species and 2 of 32 saddles came out over 4 kJ/mol lower. The largest fall in a barrier was 41 kJ/mol (13%). The reaction enthalpies moved by a mean of 0.1 kJ/mol (0.04%). That leaves out 1 whose repeat hadn't ended.", "products_less_reactants": {"enthalpy_at_298_K_kJ_per_mol": {"ωB97M-V": 40.6, "PBE0-D3(BJ)": 44.7, "r²SCAN-D4": 40.1, "ωB97M(2)": 42.2, "CCSD(T)": 38.5}, "agreement": "The 5 values agree on its sign. They span 6 kJ/mol, or 15% of ωB97M-V's.", "its_parts_kJ_per_mol": {"ωB97M-V electronic energy": 58.7, "spin–orbit shift": 0.0, "PBE0-D3(BJ) zero-point energy": -22.6, "heating to 298 K": 4.5}, "PBE0-D3(BJ)_entropy_at_298_K_J_per_mol_K": 159, "ωB97M-V_Gibbs_energy_at_1_bar_kJ_per_mol": {"298 K": -7, "500 K": -40, "700 K": -72}, "D3(BJ)_dispersion's_part_of_PBE0's_value_kJ_per_mol": 7.0}, "barrier": {"path": "One step, in the reactant's spin, in which a hydrogen moves from the ligand's β carbon to the centre, through a four-membered ring. No other mechanism was searched, and one may be faster.", "search": "It's the lowest found in 24 tries with the learned potential OrbMol-v2, refined in PBE0-D3(BJ). It was followed downhill to both sides in PBE0-D3(BJ) too.", "check_against_measurements": "This reaction counts as unchecked, as the check had too few cases like it. A check on 9 measured activation energies (of β-hydride elimination from alkyls of B, Al and Ga, and of the decay of SiH4, Si2H6 and GeH4) missed its marks, as only 5 gave a saddle in PBE0. With ωB97M-V added for such saddles, 9 of the same cases give one, and ωB97M-V is off by a mean of 10 kJ/mol (6.3%), and most on Si2H6, whose saddle lies under its products. Its changes between like molecules are 83% off, and too few are clear for a verdict.", "from_the_separate_reactants_to_the_saddle_without_tunnelling": {"enthalpy_at_298_K_kJ_per_mol": {"ωB97M-V": 283.0, "PBE0-D3(BJ)": 270.8, "r²SCAN-D4": 269.5, "ωB97M(2)": 289.3, "CCSD(T)": 289.1}, "agreement": "The 5 values agree on its sign. They span 20 kJ/mol, or 7% of ωB97M-V's.", "its_parts_kJ_per_mol": {"ωB97M-V electronic energy": 299.3, "spin–orbit shift": 0.0, "PBE0-D3(BJ) zero-point energy": -15.9, "heating to 298 K": -0.4}, "PBE0-D3(BJ)_entropy_at_298_K_J_per_mol_K": 3, "ωB97M-V_Gibbs_energy_at_1_bar_kJ_per_mol": {"298 K": 282, "500 K": 281, "700 K": 281}, "D3(BJ)_dispersion's_part_of_PBE0's_value_kJ_per_mol": -1.2}, "saddle_in_PBE0-D3(BJ)": {"imaginary_wavenumber_cm⁻¹": 1088, "breaking": [{"bond": "C–H", "length_Å": 1.278, "order": 0.54}, {"bond": "As–O", "length_Å": 2.138, "order": 0.23}], "forming": [{"bond": "As–H", "length_Å": 1.747, "order": 0.3}], "moving_hydrogen's_intrinsic_charge_e": 0.04, "centre's_intrinsic_charge_e": 0.58, "atoms_Å": "As 0.000 0.000 0.000; H -0.321 -0.933 1.152; H 0.947 -1.161 -0.570; C -2.976 -1.547 -0.809; C -2.139 -0.298 -0.909; O -2.076 0.486 0.162; H -2.728 -2.107 0.093; H -2.885 -2.188 -1.688; H -4.014 -1.212 -0.724; H -2.270 0.208 -1.885; H -0.993 -0.775 -1.211"}}, "rates": {"method": "Transition-state theory for this one path, with no tunnelling or recrossing. It's capped where the step or its reverse would outrun the collisions of hard spheres 5 Å across. It's the forward rate alone, in the high-pressure limit, so a small molecule at a reactor's pressure can be far slower, and a surface far faster. The rates aren't checked against measurements, and an error of 10 kJ/mol changes one 8-fold at 300 °C. The methods share their entropies, whose error can be tenfold too, and isn't in the spread.", "200 °C": {"log10_of_the_rate_per_s": {"ωB97M-V": -18.1, "PBE0-D3(BJ)": -16.7, "r²SCAN-D4": -16.6, "ωB97M(2)": -18.8, "CCSD(T)": -18.8}, "spread_across_methods_in_powers_of_ten": 2.2, "in_ωB97M-V": {"set_by": "the saddle", "ΔH_kJ_per_mol": 283, "log10_of_the_prefactor_of_exp(−ΔH/RT)_per_s": 13.1}}, "300 °C": {"log10_of_the_rate_per_s": {"ωB97M-V": -12.6, "PBE0-D3(BJ)": -11.4, "r²SCAN-D4": -11.3, "ωB97M(2)": -13.1, "CCSD(T)": -13.1}, "spread_across_methods_in_powers_of_ten": 1.8, "in_ωB97M-V": {"set_by": "the saddle", "ΔH_kJ_per_mol": 283, "log10_of_the_prefactor_of_exp(−ΔH/RT)_per_s": 13.2}}, "400 °C": {"log10_of_the_rate_per_s": {"ωB97M-V": -8.7, "PBE0-D3(BJ)": -7.7, "r²SCAN-D4": -7.6, "ωB97M(2)": -9.2, "CCSD(T)": -9.1}, "spread_across_methods_in_powers_of_ten": 1.5, "in_ωB97M-V": {"set_by": "the saddle", "ΔH_kJ_per_mol": 282, "log10_of_the_prefactor_of_exp(−ΔH/RT)_per_s": 13.2}}}, "species": [{"species": "AsH2(OEt)", "name": "ethoxyarsine", "formula": "C2H7AsO", "spin": "singlet", "starts_relaxed": {"by the learned potential": 32, "by DFT, until clearly higher": 2}, "in_PBE0-D3(BJ)": {"bonds_to_the_centre": [{"ligand": "H", "count": 2, "distances_Å": {"As–H": 1.535}, "bond_order": 0.95, "relaxed_force_constant_N_per_m": 260, "ligand's_intrinsic_charge_e": -0.06}, {"ligand": "OEt", "count": 1, "distances_Å": {"As–O": 1.783}, "bond_order": 0.84, "relaxed_force_constant_N_per_m": 357, "ligand's_intrinsic_charge_e": -0.39}], "angles_degrees": {"H–As–H": [90], "H–As–O": [97, 98]}, "centre's_charge_e": {"intrinsic": 0.51, "Bader": 1.18}, "dipole_moment_D": 1.27, "highest_filled_level_eV": -7.83, "orbital_gap_eV": 7.28, "zero_point_energy_kJ_per_mol": 225.6, "entropy_at_298_K_J_per_mol_K": 326, "strongest_harmonic_infrared_bands_[cm⁻¹,km/mol]": [[668, 64], [1101, 88], [1139, 84], [2116, 277], [3136, 41]], "atoms_Å": "As 0.000 0.000 0.000; H 1.014 -0.868 -0.759; H -0.619 0.443 -1.333; C -2.521 -3.188 -0.096; C -1.530 -2.192 -0.645; O -1.171 -1.289 0.383; H -2.084 -3.745 0.734; H -2.813 -3.897 -0.873; H -3.416 -2.681 0.264; H -1.965 -1.639 -1.489; H -0.634 -2.704 -1.020"}}, {"species": "AsH3", "name": "arsine", "formula": "H3As", "spin": "singlet", "starts_relaxed": {"by the learned potential": 16, "by DFT, until clearly higher": 3}, "in_PBE0-D3(BJ)": {"bonds_to_the_centre": [{"ligand": "H", "count": 3, "distances_Å": {"As–H": 1.518}, "bond_order": 1.0, "relaxed_force_constant_N_per_m": 284, "ligand's_intrinsic_charge_e": -0.01}], "angles_degrees": {"H–As–H": [92]}, "centre's_charge_e": {"intrinsic": 0.03, "Bader": 0.8}, "dipole_moment_D": 0.23, "highest_filled_level_eV": -7.91, "orbital_gap_eV": 7.56, "zero_point_energy_kJ_per_mol": 57.3, "entropy_at_298_K_J_per_mol_K": 223, "strongest_harmonic_infrared_bands_[cm⁻¹,km/mol]": [[924, 24], [1016, 21], [2198, 75], [2213, 201]], "atoms_Å": "As 0.000 0.000 0.000; H -1.062 0.108 -1.080; H -0.704 1.030 0.864; H 0.853 1.067 -0.663"}}, {"species": "MeCHO", "name": "acetaldehyde", "formula": "C2H4O", "smiles": "CC=O", "spin": "singlet"}], "run_times": ["search over shapes, conformers and spins, with the learned potential OrbMol-v2, 3 runs (4 to 11 atoms): 14 to 55 s each on 4 vCPUs (AMD EPYC).", "PBE0-D3(BJ) relaxations and vibrations, in the DFT code, 3 runs (4 to 11 atoms): 23 to 106 s each on 4 vCPUs (AMD EPYC).", "single points in four functionals, with PBE0's charges and bond orders, in the DFT code, 4 runs (4 to 11 atoms): 10 to 88 s each on 4 vCPUs (AMD EPYC).", "CCSD(T) in a triple-zeta basis, and MP2 in a quadruple-zeta one, in the DFT code, 2 runs (11 atoms): 26 to 49 s each on 16 vCPUs (AMD EPYC, Intel Xeon).", "CCSD(T) in a triple-zeta basis, and MP2 in a quadruple-zeta one, in the DFT code, 2 runs (4 to 7 atoms): 5 to 10 s each on 4 vCPUs (AMD EPYC).", "search for the saddle point, with the learned potential OrbMol-v2 (11 atoms): 172 s on 4 vCPUs (AMD EPYC).", "PBE0-D3(BJ) saddle search and vibrations, in the DFT code (11 atoms): 250 s on 4 vCPUs (AMD EPYC)."]}